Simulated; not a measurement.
{"formula": "CaY5S6", "space_group": "C2/m", "property": "optical response and colour of a metal", "method": {"name": "r²SCAN", "program": "dft", "known_error": "In our tests on 21 metals, its reflectance near 633 nm missed the measured one by 4 percentage points in the median, but by 19 to 28 in copper, TiN and AuAl₂, and in an earlier test by 38 in VN."}, "notes": ["The spectrum is that of independent particles, without local fields or spin–orbit coupling. The free electrons' damping isn't calculated, but taken as 0.1 eV. The transitions between bands are smeared by 0.1 eV, and their lifetimes, which would smooth peaks and dips, are left out.", "A reflectance is a flat surface's at normal incidence, and the colour is that of its mirror reflection in daylight. They and ε are means over polarisations. The film is free-standing and has that mean ε, and the sunlight is AM1.5G. The sphere is far smaller than the wavelength, and a value for a range is a mean over photon energy.", "The lowest plasmon is taken as the first energy at which ε₁ rises through zero with an ε₂ under 2, or under 5 if that zero is sharp. The strongest peak of energy loss can lie far higher."], "structure": {"cell": {"a": 6.779, "b": 11.772, "c": 6.794, "beta": 109.51}, "sites": [["Ca", "2a", 0, 0, 0], ["Y", "2d", 0, 0.5, 0.5], ["Y", "4g", 0, 0.3332, 0], ["Y", "4h", 0, 0.1649, 0.5], ["S", "4i", 0.2506, 0, 0.7516], ["S", "8j", 0.2493, 0.3332, 0.7484]], "relaxed_in": "r²SCAN", "starting_structure": "a calculated one from the Alexandria database"}, "values": {"unscreened_plasma_energy_of_free_electrons_eV": 4.86, "least_unscreened_plasma_energy_over_polarisations_eV": 4.46, "polarisation_of_plasmon_and_onset": "in the direction in which the crystal conducts best", "lowest_plasmon_eV": 2.77, "interband_onset_eV": null, "width_of_clear_window_above_plasmon_eV": 1.34, "reflectance_percent": {"450 nm": 20, "550 nm": 73, "633 nm": 85, "650 nm": 86}, "permittivity_at_633_nm": {"ε1": -5.8, "ε2": 1.4}, "interband_ε2": {"0.5 eV": 74, "0.75 eV": 14, "1 eV": 5.0, "1.25 eV": 2.5, "1.5 eV": 1.6, "2 eV": 1.0, "3 eV": 0.95, "5 eV": 3.2}, "plasmonic_quality_−ε1/ε2_at_633_nm": 4.2, "colour_CIELAB": {"L*": 88, "a*": -7, "b*": 53, "C*": 53}, "sunlight_absorbed_by_an_opaque_piece_percent": 25, "daylight_through_a_10_nm_film_percent": 83, "width_of_hyperbolic_range_eV": 0.0, "absorption_of_a_small_sphere_in_water_um2_per_um3": {"400 to 700 nm": 61, "700 to 1350 nm": 3.0}, "mean_interband_ε2_from_800_to_2500_nm": 12}, "ground_state": {"method": "r²SCAN", "program": "dft", "energy_above_hull_meV_per_atom": 8, "magnetic_order": "none"}, "notes_on_the_results": {"notes": ["The free electrons' plasma energy is 4.86 eV (5.3 at 49° from a, 4.8 along b and 4.5 at 29° from c). The plasmon is given for light polarised in the direction in which the crystal conducts best. With the transitions between bands, the lowest plasmon lies at 2.77 eV, where that polarisation's ε₁ rises through zero and ε₂, with the free electrons' part, is 1.0.", "For light polarised in the direction in which the crystal conducts best, the ε₂ of the transitions between bands is already over 1 at 0.3 eV, the lowest energy that is looked at, so no onset is given. But it falls under 1 higher up. Counting only energies below 5 eV, it stays there longest from 1.91 eV, and that stretch ends at 4.11 eV. It stays under 1 from the plasmon up to 4.11 eV, which is a clear window of 1.34 eV.", "Between 0.5 and 5 eV, a small sphere of it in water absorbs with its most prominent peak at 2.20 eV, where its cross-section for each volume is 195 μm² per μm³ and ε is −3.6 + 1.2i for the polarisation that absorbs most. The sphere's plasmon needs ε₁ near −3.5 and a small ε₂."]}, "run_times": {"this_property": ["r²SCAN single point with independent-particle optics (12 atoms, 294 k-points, 157 bands, k·p interpolation between the k-points): 84 s on 16 vCPUs (AMD EPYC)."]}}